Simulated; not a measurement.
{"formula": "CuGa2SeS3", "space_group": "P1", "property": "electric field gradients and quadrupole couplings", "method": {"name": "r²SCAN", "program": "dft", "known_error": "In our tests on 74 crystals, none a known magnet or with a U, 83 quadrupole couplings lay typically 10% from the measured ones, but small ones can be far off, and in four salts with nearly degenerate d orbitals Fe's Mössbauer splittings were mostly 1.6 to 3 times too large."}, "notes": ["The gradients are for atoms at rest. Vzz is the tensor's principal value of largest size. A coupling is the size of eQVzz/h, for the isotope's tabulated quadrupole moment Q (Stone, IAEA, INDC(NDS)-0833, 2021). A site's number counts its element's sites in the structure's order.", "The gradients are those of the magnetic state, whose order, uneven filling of the orbitals or slight distortion can give a site a gradient or an asymmetry that the structure's symmetry forbids. Where it makes a site's atoms differ, the largest is given. An NQR line leaves out the hyperfine field of that order, which would split it.", "The remaining notes are on the crystal's structure and ground state.", "r²SCAN can give a metal moments that are too large, or that the real one lacks, and can choose the wrong order."], "caution": "Some of these results are doubtful; see the notes after them.", "values": {"sites": {"Cu": {"Vzz_1e21_V_per_m2": 6.02, "asymmetry": 0.98, "isotope": "63Cu", "quadrupole_coupling_size_MHz": 32.0, "highest_NQR_line_MHz": 18.4}, "Ga1": {"Vzz_1e21_V_per_m2": 1.02, "asymmetry": 0.7, "isotope": "69Ga", "quadrupole_coupling_size_MHz": 4.23, "highest_NQR_line_MHz": 2.28}, "Ga2": {"Vzz_1e21_V_per_m2": 1.12, "asymmetry": 0.66, "isotope": "69Ga", "quadrupole_coupling_size_MHz": 4.64, "highest_NQR_line_MHz": 2.48}, "Se": {"Vzz_1e21_V_per_m2": -11.0, "asymmetry": 0.8}, "S1": {"Vzz_1e21_V_per_m2": -8.47, "asymmetry": 0.63, "isotope": "33S", "quadrupole_coupling_size_MHz": 14.2, "highest_NQR_line_MHz": 7.55}, "S2": {"Vzz_1e21_V_per_m2": -7.59, "asymmetry": 0.78, "isotope": "33S", "quadrupole_coupling_size_MHz": 12.7, "highest_NQR_line_MHz": 6.98}, "S3": {"Vzz_1e21_V_per_m2": -9.2, "asymmetry": 0.62, "isotope": "33S", "quadrupole_coupling_size_MHz": 15.4, "highest_NQR_line_MHz": 8.2}}}, "structure": {"cell": {"a": 5.355, "b": 5.391, "c": 6.327, "alpha": 113.67, "beta": 114.67, "gamma": 90.48}, "sites": [["Cu", "1a", 0, 0, 0], ["Ga", "1a", 0.5201, 0.491, 0.0096], ["Ga", "1a", 0.7782, 0.2543, 0.5176], ["Se", "1a", 0.3811, 0.8676, 0.2752], ["S", "1a", 0.1509, 0.1178, 0.7584], ["S", "1a", 0.6437, 0.6211, 0.7576], ["S", "1a", 0.9013, 0.3785, 0.2648]], "relaxed_in": "r²SCAN", "starting_structure": "a calculated one from the Open Quantum Materials Database"}, "ground_state": {"method": "r²SCAN", "program": "dft", "energy_above_hull_meV_per_atom": 83, "magnetic_order": "ferromagnetic"}, "notes_on_the_results": {"notes": ["By Löwdin's projections, Cu's d orbitals hold 9.61 electrons, and dxy + dx²−y² − (dxz + dyz)/2 − dz² is +0.08, with z along the axis of Vzz. These counts move charge from anions to cations, so they compare only between sites with like neighbours, and to about 0.03 electron. A positive imbalance makes Vzz more positive, but uneven p orbitals, which aren't counted, often outweigh it.", "At Ga1, Ga2, Se, S1, S2 and S3, a coarser mesh of k-points may change the gradient by up to a quarter, or by 0.04 × 10²¹ V/m² where it is small.", "Where the asymmetry is near 1, Vzz's sign and axis say little."]}, "run_times": {"this_property": ["r²SCAN single point with electric field gradients, 2 runs (7 atoms, spin-polarised): 2.6 min (1,320 k-points) and 5.5 min (2,925 k-points) on 16 vCPUs (AMD EPYC).", "r²SCAN single point (7 atoms, 768 k-points, spin-polarised): 2.1 min on 16 vCPUs (AMD EPYC).", "Together these used 2.7 vCPU-hours."]}}